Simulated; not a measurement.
{"formula": "Mg3CuAu12", "space_group": "P4/mmm", "property": "Bader charges", "method": {"name": "r²SCAN, with Bader's analysis of the density", "program": "our DFT code", "known_error": "In our tests on over 100 crystals, our DFT code's and VASP's mean charges of an element differed by 0.01 e in the median, and by about 0.3 e at most, in perchlorates, where our DFT code's match a calculation with all the electrons."}, "notes": ["Sites are numbered by element in the order of the structure's list, and are given only where an element's atoms differ by 0.05 e or more.", "A Bader charge is not an oxidation state: in a salt it's usually smaller, and in an alloy it also counts how the atoms share the space.", "Our own script averages the atoms' charges, and gives any maximum of the density on a bond between two like atoms of a non-metal or metalloid to those atoms.", "Electrons between the atoms, as in an electride, count as an atom's unless the density has a maximum there.", "The values leave out spin–orbit coupling."], "values": {"mean_charges_e": {"Mg": 1.65, "Cu": 0.4, "Au": -0.45}, "charges_of_unlike_sites_e": {"Au1": -0.55, "Au2": -0.14, "Au3": -0.53, "Au4": -0.55, "Au5": -0.35}, "mean_basin_volumes_Å3": {"Mg": 5.6, "Cu": 11.7, "Au": 20.3}}, "structure": {"cell": {"a": 4.101, "c": 16.163}, "sites": [["Mg", "1a", 0, 0, 0], ["Mg", "2g", 0, 0, 0.2542], ["Cu", "1b", 0, 0, 0.5], ["Au", "1c", 0.5, 0.5, 0], ["Au", "1d", 0.5, 0.5, 0.5], ["Au", "2h", 0.5, 0.5, 0.2533], ["Au", "4i", 0, 0.5, 0.1268], ["Au", "4i", 0, 0.5, 0.3794]], "relaxed_in": "r²SCAN", "starting_structure": "a calculated one from the Alexandria database"}, "ground_state": {"method": "r²SCAN", "program": "our DFT code", "energy_above_hull_meV_per_atom": 20, "magnetic_order": "none"}, "run_times": {"this_property": ["Our DFT code, r²SCAN single point with Bader charges (16 atoms, 768 k-points): 47 s on 16 vCPUs (Intel Xeon)."]}}